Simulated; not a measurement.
{"material": "amorphous SiO₂/largely crystalline HfO₂ with an oxide layer of Ge", "family": "dipole layers between amorphous silica and largely crystalline hafnia", "design": {"dopant": "Ge", "codopant": null, "share": 50}, "added_cations_1e14_per_cm2": {"Ge": 7.26}, "method": "Learned potentials made this structure. NEP89 quenched the two films, and PET-MAD relaxed them, and then, with every mass set to 25 u, melted the middle of the stack at 5000 K, held it at 3200 K for 4.5 ps, cooled it to 1400 K in 9 ps and then to 100 K, and relaxed it. r²SCAN at 500 eV (PAW, Γ point, dipole correction) then relaxed it for up to 12 steps, towards 0.12 eV/Å. Atoms tagged 0 stayed where the potentials put them, and those tagged 2 moved as one body. The undoped stacks' and crystalline oxides' values were calculated beforehand in the DFT code, with the same PAW files. A threshold shift is the vacuum step of a blank, which is the same stack with a layer of HfO₂, less this stack's.", "check_against_measurements": "This method missed its check: for six elements, differences between mean shifts were 0.32 V off, where 0.25 was allowed and predicting no change gives 0.44. That supports a large change's direction, and not its size. The other quantities are unchecked. No measured shift was compared for Ge.", "limits": "There is no silicon channel, gate metal or fixed charge, and the layer was put at the interface by hand. The potentials have no explicit long-range electrostatics. PET-MAD's energies favour large dipoles more than r²SCAN's do, so it probably exaggerates differences between layers. The slab's free faces can set its gap. The melt's height is fixed by an assumed volume for each oxide, which the added thickness mostly repeats.", "note": "This is one small glass. Its step scatters from glass to glass by 0.6 to 1.2 V, depending on the layer, so only the mean of many is a prediction. A state's shares are as the DFT code divides it among the atoms, and another division would give other shares.", "zero_of_the_shifts": "The blank only adds HfO₂ to HfO₂, which should shift nothing, yet its vacuum step lies 0.26 ± 0.05 V from that of the stack with no layer, for an unknown cause. So the zero of these shifts is unsure by about that much, and those from the blank were mostly more negative than the measured ones.", "threshold_shift_of_all_cells_V": {"mean": 0.011, "standard_error": 0.078, "cells": 122, "mean_from_the_stack_with_no_layer": 0.277}, "r2SCAN": {"vacuum_step_hafnia_less_silica_eV": -0.756, "slab_gap_eV": 3.192, "highest_filled_state_shares": {"Si": 0.0, "O": 0.96, "Hf": 0.03, "Ge": 0.01}, "lowest_empty_state_shares": {"Si": 0.04, "O": 0.56, "Hf": 0.03, "Ge": 0.37}, "threshold_shift_V": 0.135, "largest_force_left_eV_per_angstrom": 0.097, "dopants": {"Ge": {"effective_coordination_number": 3.98, "oxygen_bond_angstrom": 1.762, "share_of_its_oxygens_on_Si": 0.33, "share_of_its_oxygens_on_Hf": 0.52}}, "Si_O_Si_bridges": 43, "oxygens_on_one_Si": 10, "O_O_bonds": 0}, "structure_from_the_learned_potentials": {"cell_angstrom": [10.5, 10.5, 29.0], "elements": "Si O O Si Si O O O O Si O O O Si O Si O Si O O O O Si O Si Si Si Si O O Si O O O Si Si Si Si O O O O Si O O O Si O O O O O O O O Si O O O O O O O O O Si O Si O Si O Si O O O Hf O O Hf O Hf Hf Hf O O Hf Hf O Hf O O O Hf O Hf O O O O O Hf Hf O O Hf O Hf O O O O O O Hf Hf O O Hf O O O O O Hf O Hf O O O Hf O Hf O O O Hf Hf O O Hf O O O O O O O Ge Ge O Ge O O Ge Ge O O O O Ge Ge Ge O O O O O O", "tags": "011110101110101011011100011100110011010010000101001111111101111000100001212211212121211222211211112122212211112111122122121122222212211212112121111111111111111111111111", "positions_angstrom": [[6.169, 8.598, 8.416], [8.188, 4.148, 14.004], [9.768, 3.134, 9.594], [10.058, 9.988, 10.793], [7.269, 5.84, 11.023], [3.147, 6.063, 6.657], [2.971, 5.269, 10.494], [7.966, 6.501, 5.914], [5.464, 8.302, 9.903], [9.373, 9.08, 13.537], [6.988, 6.272, 12.548], [3.481, 0.656, 8.077], [5.876, 5.478, 10.267], [1.668, 5.991, 7.347], [7.887, 9.364, 14.326], [1.436, 3.488, 6.048], [3.473, 9.3, 11.335], [2.531, 10.477, 11.96], [7.749, 8.847, 8.608], [0.825, 5.514, 14.107], [5.063, 1.354, 10.074], [1.452, 6.982, 11.809], [9.06, 3.06, 6.394], [9.16, 4.525, 7.038], [2.323, 1.757, 8.264], [9.72, 4.02, 10.913], [4.462, 5.306, 11.069], [1.605, 6.099, 10.402], [2.502, 4.258, 5.035], [5.231, 5.897, 5.257], [8.808, 7.862, 9.298], [8.212, 4.554, 10.983], [0.892, 1.212, 8.786], [1.892, 6.64, 8.827], [4.773, 8.328, 11.392], [9.308, 3.026, 13.78], [6.396, 6.218, 6.401], [0.914, 6.952, 13.373], [6.425, 4.864, 7.338], [9.197, 1.808, 7.427], [7.922, 6.228, 18.104], [5.918, 7.503, 7.257], [6.14, 3.351, 6.761], [2.119, 2.193, 6.712], [5.834, 2.175, 7.831], [2.961, 2.786, 9.376], [3.899, 4.96, 5.684], [1.041, 10.304, 11.335], [10.445, 3.09, 5.453], [4.702, 3.563, 6.012], [1.818, 7.909, 14.323], [3.042, 1.473, 11.656], [0.287, 5.179, 10.566], [9.962, 3.173, 12.285], [4.413, 6.791, 11.844], [3.921, 2.381, 10.659], [4.529, 3.682, 11.438], [9.264, 0.617, 9.941], [7.493, 2.953, 5.879], [5.448, 4.654, 14.067], [8.04, 7.126, 10.487], [10.096, 8.644, 9.875], [10.439, 3.235, 14.911], [9.209, 6.753, 8.245], [0.376, 6.528, 6.427], [5.028, 0.92, 8.495], [9.12, 9.713, 12.088], [9.854, 1.72, 8.91], [5.696, 10.062, 7.995], [9.309, 6.097, 6.797], [1.32, 4.409, 7.408], [0.467, 4.679, 15.497], [7.39, 10.126, 22.147], [7.196, 9.226, 18.527], [2.136, 2.391, 23.913], [5.64, 3.762, 22.438], [0.5, 8.549, 18.333], [3.486, 7.968, 17.892], [3.892, 6.346, 23.54], [0.442, 5.837, 18.476], [2.139, 3.761, 22.44], [2.108, 9.803, 18.427], [9.139, 9.013, 22.44], [5.688, 0.889, 20.386], [5.642, 5.201, 23.964], [7.29, 2.227, 19.78], [0.458, 7.282, 19.889], [7.388, 7.601, 21.956], [0.392, 6.348, 23.54], [0.387, 7.6, 21.956], [9.139, 7.642, 23.913], [5.46, 8.755, 20.207], [4.617, 1.792, 16.825], [5.641, 10.451, 23.963], [2.04, 4.54, 18.566], [2.15, 0.789, 19.992], [9.117, 6.19, 20.247], [8.878, 0.93, 19.598], [2.136, 7.641, 23.915], [9.186, 8.748, 20.194], [2.139, 9.012, 22.442], [7.391, 6.347, 23.54], [3.884, 7.6, 21.957], [2.556, 10.425, 13.574], [0.39, 1.098, 23.538], [0.389, 10.125, 22.15], [0.277, 1.849, 19.811], [3.905, 5.348, 18.582], [2.214, 3.363, 20.302], [7.559, 3.701, 18.394], [0.386, 2.349, 21.954], [2.281, 8.635, 20.208], [0.282, 3.293, 18.486], [9.297, 4.709, 18.84], [7.48, 7.53, 19.843], [9.139, 10.451, 23.964], [3.883, 2.349, 21.954], [5.911, 4.958, 18.441], [0.391, 4.877, 22.151], [2.14, 10.45, 23.964], [5.766, 6.572, 17.184], [5.637, 2.392, 23.909], [2.152, 6.091, 20.176], [3.852, 7.101, 19.838], [2.142, 5.199, 23.965], [3.89, 1.098, 23.538], [9.137, 2.392, 23.909], [3.89, 4.876, 22.15], [5.637, 7.642, 23.912], [9.14, 3.763, 22.438], [9.106, 3.384, 20.388], [7.39, 1.099, 23.536], [3.889, 10.125, 22.15], [5.858, 6.282, 20.0], [6.271, 1.32, 18.026], [5.639, 9.013, 22.439], [3.798, 1.93, 19.948], [7.385, 2.352, 21.953], [5.547, 3.481, 20.131], [9.298, 9.81, 18.191], [9.141, 5.201, 23.964], [2.258, 10.03, 16.332], [7.39, 4.878, 22.148], [3.399, 2.66, 18.09], [4.843, 8.453, 15.273], [8.66, 0.595, 16.7], [0.46, 0.512, 18.25], [4.374, 4.336, 15.417], [5.778, 10.195, 19.058], [9.866, 7.552, 13.408], [4.351, 7.238, 16.512], [5.45, 3.742, 16.754], [4.143, 0.122, 18.329], [7.925, 0.565, 15.206], [7.011, 5.385, 14.019], [5.738, 9.014, 12.576], [3.75, 2.717, 15.231], [10.412, 9.927, 14.452], [9.019, 8.352, 16.681], [8.524, 6.745, 16.484], [5.979, 9.258, 14.267], [1.638, 9.6, 14.802], [7.415, 6.66, 15.126], [9.631, 5.356, 16.262], [6.107, 0.384, 15.082], [3.614, 5.922, 15.593], [1.668, 4.497, 16.518], [8.542, 1.589, 13.948]]}, "structure_after_r2SCAN": {"cell_angstrom": [10.5, 10.5, 29.0], "elements": "Si O O Si Si O O O O Si O O O Si O Si O Si O O O O Si O Si Si Si Si O O Si O O O Si Si Si Si O O O O Si O O O Si O O O O O O O O Si O O O O O O O O O Si O Si O Si O Si O O O Hf O O Hf O Hf Hf Hf O O Hf Hf O Hf O O O Hf O Hf O O O O O Hf Hf O O Hf O Hf O O O O O O Hf Hf O O Hf O O O O O Hf O Hf O O O Hf O Hf O O O Hf Hf O O Hf O O O O O O O Ge Ge O Ge O O Ge Ge O O O O Ge Ge Ge O O O O O O", "tags": "011110101110101011011100011100110011010010000101001111111101111000100001212211212121211222211211112122212211112111122122121122222212211212112121111111111111111111111111", "positions_angstrom": [[6.169, 8.598, 8.416], [8.507, 4.13, 13.798], [9.774, 3.183, 9.474], [10.114, 9.983, 10.759], [7.364, 5.842, 11.002], [3.147, 6.063, 6.657], [3.102, 5.28, 10.369], [7.966, 6.501, 5.914], [5.486, 8.244, 9.867], [9.502, 8.942, 13.49], [7.009, 6.212, 12.524], [3.481, 0.656, 8.077], [5.986, 5.463, 10.219], [1.668, 5.991, 7.347], [8.005, 9.227, 14.244], [1.436, 3.488, 6.048], [3.526, 9.282, 11.226], [2.596, 10.45, 11.882], [7.749, 8.847, 8.608], [1.034, 5.359, 13.911], [5.085, 1.349, 10.066], [1.57, 6.978, 11.736], [9.06, 3.06, 6.394], [9.16, 4.525, 7.038], [2.323, 1.757, 8.264], [9.815, 3.971, 10.855], [4.564, 5.296, 11.009], [1.704, 6.059, 10.373], [2.502, 4.258, 5.035], [5.231, 5.897, 5.257], [8.834, 7.885, 9.283], [8.341, 4.583, 10.985], [0.892, 1.212, 8.786], [1.892, 6.64, 8.827], [4.807, 8.295, 11.35], [9.473, 2.867, 13.625], [6.396, 6.218, 6.401], [1.053, 6.846, 13.296], [6.425, 4.864, 7.338], [9.197, 1.808, 7.427], [8.137, 5.94, 17.868], [5.918, 7.503, 7.257], [6.14, 3.351, 6.761], [2.119, 2.193, 6.712], [5.834, 2.175, 7.831], [2.982, 2.788, 9.358], [3.899, 4.96, 5.684], [1.102, 10.288, 11.277], [10.445, 3.09, 5.453], [4.702, 3.563, 6.012], [1.948, 7.78, 14.275], [3.063, 1.469, 11.621], [0.438, 5.089, 10.596], [10.064, 2.957, 12.102], [4.48, 6.756, 11.815], [3.946, 2.383, 10.64], [4.579, 3.68, 11.395], [9.285, 0.65, 9.983], [7.493, 2.953, 5.879], [5.73, 4.213, 13.883], [8.123, 7.156, 10.516], [10.138, 8.691, 9.772], [10.671, 3.029, 14.688], [9.209, 6.753, 8.245], [0.376, 6.528, 6.427], [5.028, 0.92, 8.495], [9.225, 9.599, 12.054], [9.854, 1.72, 8.91], [5.696, 10.062, 7.995], [9.309, 6.097, 6.797], [1.32, 4.409, 7.408], [0.697, 4.472, 15.273], [7.568, 9.748, 21.894], [7.384, 8.916, 18.285], [2.314, 2.012, 23.659], [5.818, 3.384, 22.184], [0.686, 8.226, 18.097], [3.573, 7.624, 17.66], [4.069, 5.967, 23.287], [0.616, 5.505, 18.238], [2.317, 3.382, 22.186], [2.286, 9.482, 18.239], [9.317, 8.634, 22.186], [5.889, 0.524, 20.161], [5.82, 4.822, 23.71], [7.474, 1.873, 19.525], [0.63, 6.937, 19.643], [7.566, 7.222, 21.702], [0.57, 5.969, 23.287], [0.565, 7.221, 21.702], [9.317, 7.263, 23.66], [5.638, 8.389, 19.939], [4.727, 1.435, 16.569], [5.819, 10.072, 23.709], [2.212, 4.207, 18.333], [2.335, 0.44, 19.779], [9.288, 5.834, 20.02], [9.059, 0.594, 19.382], [2.314, 7.262, 23.662], [9.357, 8.387, 19.93], [2.317, 8.633, 22.188], [7.569, 5.969, 23.286], [4.062, 7.221, 21.703], [2.675, 10.321, 13.479], [0.568, 0.719, 23.284], [0.567, 9.746, 21.896], [0.477, 1.542, 19.565], [4.074, 4.993, 18.352], [2.366, 2.996, 20.051], [7.733, 3.381, 18.16], [0.564, 1.97, 21.7], [2.457, 8.272, 19.985], [0.461, 2.966, 18.209], [9.472, 4.381, 18.604], [7.629, 7.178, 19.591], [9.317, 10.072, 23.71], [4.061, 1.97, 21.701], [6.064, 4.598, 18.23], [0.569, 4.498, 21.897], [2.318, 10.071, 23.71], [5.901, 6.324, 17.116], [5.815, 2.014, 23.655], [2.326, 5.735, 19.93], [4.031, 6.737, 19.599], [2.32, 4.821, 23.711], [4.068, 0.72, 23.285], [9.315, 2.014, 23.656], [4.068, 4.497, 21.896], [5.815, 7.263, 23.658], [9.318, 3.384, 22.184], [9.302, 3.029, 20.127], [7.568, 0.72, 23.283], [4.067, 9.746, 21.896], [6.043, 5.9, 19.808], [6.395, 1.026, 17.791], [5.817, 8.634, 22.186], [3.995, 1.569, 19.698], [7.563, 1.973, 21.699], [5.708, 3.117, 19.876], [9.485, 9.495, 17.995], [9.319, 4.822, 23.71], [2.526, 9.929, 16.178], [7.568, 4.499, 21.894], [3.537, 2.308, 17.858], [5.031, 8.28, 15.213], [8.832, 0.384, 16.57], [0.639, 0.19, 18.035], [4.557, 4.013, 15.184], [5.956, 9.853, 18.816], [9.994, 7.412, 13.356], [4.529, 6.947, 16.322], [5.589, 3.416, 16.538], [4.32, -0.23, 18.127], [8.03, 0.444, 15.118], [7.16, 5.176, 13.896], [5.79, 8.982, 12.495], [3.882, 2.418, 14.993], [10.559, 9.808, 14.362], [9.241, 8.104, 16.422], [8.746, 6.492, 16.281], [6.116, 9.102, 14.18], [1.785, 9.483, 14.706], [7.502, 6.416, 15.056], [9.859, 5.128, 16.026], [6.213, 0.24, 14.977], [3.927, 5.67, 15.26], [1.921, 4.281, 16.265], [8.597, 1.504, 13.868]]}, "run_times": ["melt and quench of 2 cells with the learned potential PET-MAD, 64 runs (168 atoms): 2,081 to 5,471 s each on 4 vCPUs (AMD EPYC, Intel Xeon).", "r²SCAN relaxation, 127 runs (168 atoms): 105 to 749 s each on 16 vCPUs (AMD EPYC, Intel Xeon).", "HSE06 single point, 4 runs (168 atoms): 431 to 1,491 s each on 16 vCPUs (AMD EPYC, Intel Xeon)."]}